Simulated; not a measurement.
{"series": "Wet etching by water, with 2 further water molecules: MO₂(OH)–OMO₂OH", "what_changes": "the element M", "about": "These values are gathered from the members' own records, and the series may have further members that aren't given here. A pair of members is compared in the methods that have both. The methods disagree on it if two put it in opposite orders, each by more than any stated margin, and it's otherwise too close to tell if one is within that margin. Signs are counted likewise. A percentage is null where the mean size is within the margin. Agreement between methods doesn't show that they're right.", "quantities": [{"quantity": "the free-energy barrier at 25 °C, in kJ/mol, as the largest rise from the separate reactants, their complex or an intermediate", "methods_and_checks": ["Each cluster is a free molecule, whose name gives the bond that breaks after a dash, or as atoms 1 and 2 of its SMILES, and one step's rate isn't a film's etch rate. The functionals' values are def2-TZVPD single points by PySCF 2.15.1, in SMD water unless another continuum is named, on B3LYP-D4's structures, which a learned potential proposed, and with B3LYP-D4's vibrations. Any CCSD(T) is Psi4 1.11's DLPNO, with MP2's correction to the basis limit and ωB97M-V's solvation. The separate reactants are the cluster alone, and the etchant with its waters, each at 1 mol/L but for water, which is pure. Every method's barrier is along the path whose top is the lowest found by ωB97M-V, though it may start from a minimum beside that path, and every method's highest free energy is on that same path, which needn't be the lowest by the other methods. These calculations missed their check against measurements. ωB97M-V's barriers are 13 kJ/mol (17%) off on average for molecules in water, and order 49 of 53 clearly different pairs rightly, but its differences are about as far off as the measured ones are large. Against films' etch rates it's 27 kJ/mol (30%) off for Si, Ge and their compounds, and 44 (54%) too low for metals' oxides. It orders only 24 of 35 clear pairs of films rightly, and wrongly makes nitride faster than silica in dilute HF, and Ge slower than Si in H₂O₂.", "A metal starts with at most four neighbours here, fewer than it has in many solids, and so may react far more easily than its film. Its levels include its uptake of water, which is taken to be fast, so they aren't like for like with a nonmetal's. It can take up only the case's own few waters, which it shares with any second metal, so it may still have too few."], "members": [{"member": "MoO₂(OH)–OMoO₂OH", "note": "Hydrolysis.", "ωB97M-V": 37.9, "PBE0-D3(BJ)": 39.5, "r²SCAN-D4": 33.9, "LC-ωPBE-D3(BJ)": 41.4, "ωB97M-V in C-PCM": 39.5}, {"member": "WO₂(OH)–OWO₂OH", "note": "Hydrolysis. Its record lists a doubt.", "ωB97M-V": 24.0, "PBE0-D3(BJ)": 23.6, "r²SCAN-D4": 21.0, "LC-ωPBE-D3(BJ)": 23.9, "ωB97M-V in C-PCM": 23.0}], "agreement": {"margin": 4.0, "all methods": {"on_each_member's_sign": {"agree": 2, "disagree": 0}, "on_each_pair's_order": {"agree": 1, "disagree": 0}}, "PBE0-D3(BJ) against ωB97M-V": {"on_each_member's_sign": {"agree": 2, "disagree": 0}, "on_each_pair's_order": {"agree": 1, "disagree": 0}, "mean_difference": 0.6, "mean_absolute_difference_as_percent_of_the_mean_size": 3.2, "mean_absolute_difference_in_changes_between_members_as_percent_of_their_mean_size": 14.4}, "r²SCAN-D4 against ωB97M-V": {"on_each_member's_sign": {"agree": 2, "disagree": 0}, "on_each_pair's_order": {"agree": 1, "disagree": 0}, "mean_difference": -3.5, "mean_absolute_difference_as_percent_of_the_mean_size": 11.3, "mean_absolute_difference_in_changes_between_members_as_percent_of_their_mean_size": 7.2}, "LC-ωPBE-D3(BJ) against ωB97M-V": {"on_each_member's_sign": {"agree": 2, "disagree": 0}, "on_each_pair's_order": {"agree": 1, "disagree": 0}, "mean_difference": 1.7, "mean_absolute_difference_as_percent_of_the_mean_size": 5.8, "mean_absolute_difference_in_changes_between_members_as_percent_of_their_mean_size": 25.9}, "ωB97M-V in C-PCM against ωB97M-V": {"on_each_member's_sign": {"agree": 2, "disagree": 0}, "on_each_pair's_order": {"agree": 1, "disagree": 0}, "mean_difference": 0.3, "mean_absolute_difference_as_percent_of_the_mean_size": 4.2, "mean_absolute_difference_in_changes_between_members_as_percent_of_their_mean_size": 18.7}}}, {"quantity": "the path's highest free energy above the separate reactants at 25 °C, in kJ/mol", "methods_and_checks": ["Each cluster is a free molecule, whose name gives the bond that breaks after a dash, or as atoms 1 and 2 of its SMILES, and one step's rate isn't a film's etch rate. The functionals' values are def2-TZVPD single points by PySCF 2.15.1, in SMD water unless another continuum is named, on B3LYP-D4's structures, which a learned potential proposed, and with B3LYP-D4's vibrations. Any CCSD(T) is Psi4 1.11's DLPNO, with MP2's correction to the basis limit and ωB97M-V's solvation. The separate reactants are the cluster alone, and the etchant with its waters, each at 1 mol/L but for water, which is pure. Every method's barrier is along the path whose top is the lowest found by ωB97M-V, though it may start from a minimum beside that path, and every method's highest free energy is on that same path, which needn't be the lowest by the other methods. These calculations missed their check against measurements. ωB97M-V's barriers are 13 kJ/mol (17%) off on average for molecules in water, and order 49 of 53 clearly different pairs rightly, but its differences are about as far off as the measured ones are large. Against films' etch rates it's 27 kJ/mol (30%) off for Si, Ge and their compounds, and 44 (54%) too low for metals' oxides. It orders only 24 of 35 clear pairs of films rightly, and wrongly makes nitride faster than silica in dilute HF, and Ge slower than Si in H₂O₂.", "A metal starts with at most four neighbours here, fewer than it has in many solids, and so may react far more easily than its film. Its levels include its uptake of water, which is taken to be fast, so they aren't like for like with a nonmetal's. It can take up only the case's own few waters, which it shares with any second metal, so it may still have too few."], "members": [{"member": "MoO₂(OH)–OMoO₂OH", "ωB97M-V": 31.1, "PBE0-D3(BJ)": 39.5, "r²SCAN-D4": 19.2, "LC-ωPBE-D3(BJ)": 38.1, "ωB97M-V in C-PCM": 12.1}, {"member": "WO₂(OH)–OWO₂OH", "ωB97M-V": -3.6, "PBE0-D3(BJ)": 1.0, "r²SCAN-D4": -13.7, "LC-ωPBE-D3(BJ)": -3.0, "ωB97M-V in C-PCM": -24.3}], "agreement": {"margin": 4.0, "all methods": {"on_each_member's_sign": {"agree": 1, "disagree": 0, "too_close_to_tell": 1}, "on_each_pair's_order": {"agree": 1, "disagree": 0}}, "PBE0-D3(BJ) against ωB97M-V": {"on_each_member's_sign": {"agree": 1, "disagree": 0, "too_close_to_tell": 1}, "on_each_pair's_order": {"agree": 1, "disagree": 0}, "mean_difference": 6.5, "mean_absolute_difference_as_percent_of_the_mean_size": 37.5, "mean_absolute_difference_in_changes_between_members_as_percent_of_their_mean_size": 11.0}, "r²SCAN-D4 against ωB97M-V": {"on_each_member's_sign": {"agree": 1, "disagree": 0, "too_close_to_tell": 1}, "on_each_pair's_order": {"agree": 1, "disagree": 0}, "mean_difference": -11.0, "mean_absolute_difference_as_percent_of_the_mean_size": 63.4, "mean_absolute_difference_in_changes_between_members_as_percent_of_their_mean_size": 5.2}, "LC-ωPBE-D3(BJ) against ωB97M-V": {"on_each_member's_sign": {"agree": 1, "disagree": 0, "too_close_to_tell": 1}, "on_each_pair's_order": {"agree": 1, "disagree": 0}, "mean_difference": 3.8, "mean_absolute_difference_as_percent_of_the_mean_size": 21.9, "mean_absolute_difference_in_changes_between_members_as_percent_of_their_mean_size": 18.4}, "ωB97M-V in C-PCM against ωB97M-V": {"on_each_member's_sign": {"agree": 1, "disagree": 0, "too_close_to_tell": 1}, "on_each_pair's_order": {"agree": 1, "disagree": 0}, "mean_difference": -19.9, "mean_absolute_difference_as_percent_of_the_mean_size": 114.4, "mean_absolute_difference_in_changes_between_members_as_percent_of_their_mean_size": 4.9}}}, {"quantity": "the free energy of the whole reaction with the neutral reagent, between separate molecules with no explicit water at 25 °C, in kJ/mol", "methods_and_checks": ["Each cluster is a free molecule, whose name gives the bond that breaks after a dash, or as atoms 1 and 2 of its SMILES, and one step's rate isn't a film's etch rate. The functionals' values are def2-TZVPD single points by PySCF 2.15.1, in SMD water unless another continuum is named, on B3LYP-D4's structures, which a learned potential proposed, and with B3LYP-D4's vibrations. Any CCSD(T) is Psi4 1.11's DLPNO, with MP2's correction to the basis limit and ωB97M-V's solvation. The separate reactants are the cluster alone, and the etchant with its waters, each at 1 mol/L but for water, which is pure.", "Against eight measured equilibria, ωB97M-V's net reactions are 28 kJ/mol (109%) too favourable for the four in which HF replaces a borate's OH, and 6 (47%) off on average for the rest."], "members": [{"member": "MoO₂(OH)–OMoO₂OH", "ωB97M-V": 1.7, "PBE0-D3(BJ)": 5.8, "r²SCAN-D4": 2.4, "LC-ωPBE-D3(BJ)": 6.6, "CCSD(T)": 15.6, "ωB97M-V in C-PCM": -2.0}, {"member": "WO₂(OH)–OWO₂OH", "ωB97M-V": 1.2, "PBE0-D3(BJ)": 3.6, "r²SCAN-D4": 1.2, "LC-ωPBE-D3(BJ)": 4.3, "CCSD(T)": 12.2, "ωB97M-V in C-PCM": -3.8}], "agreement": {"margin": 4.0, "all methods": {"on_each_member's_sign": {"agree": 0, "disagree": 0, "too_close_to_tell": 2}, "on_each_pair's_order": {"agree": 0, "disagree": 0, "too_close_to_tell": 1}}, "PBE0-D3(BJ) against ωB97M-V": {"on_each_member's_sign": {"agree": 0, "disagree": 0, "too_close_to_tell": 2}, "on_each_pair's_order": {"agree": 0, "disagree": 0, "too_close_to_tell": 1}, "mean_difference": 3.25, "mean_absolute_difference_as_percent_of_the_mean_size": null, "mean_absolute_difference_in_changes_between_members_as_percent_of_their_mean_size": null}, "r²SCAN-D4 against ωB97M-V": {"on_each_member's_sign": {"agree": 0, "disagree": 0, "too_close_to_tell": 2}, "on_each_pair's_order": {"agree": 0, "disagree": 0, "too_close_to_tell": 1}, "mean_difference": 0.35, "mean_absolute_difference_as_percent_of_the_mean_size": null, "mean_absolute_difference_in_changes_between_members_as_percent_of_their_mean_size": null}, "LC-ωPBE-D3(BJ) against ωB97M-V": {"on_each_member's_sign": {"agree": 0, "disagree": 0, "too_close_to_tell": 2}, "on_each_pair's_order": {"agree": 0, "disagree": 0, "too_close_to_tell": 1}, "mean_difference": 4.0, "mean_absolute_difference_as_percent_of_the_mean_size": null, "mean_absolute_difference_in_changes_between_members_as_percent_of_their_mean_size": null}, "CCSD(T) against ωB97M-V": {"on_each_member's_sign": {"agree": 0, "disagree": 0, "too_close_to_tell": 2}, "on_each_pair's_order": {"agree": 0, "disagree": 0, "too_close_to_tell": 1}, "mean_difference": 12.4, "mean_absolute_difference_as_percent_of_the_mean_size": null, "mean_absolute_difference_in_changes_between_members_as_percent_of_their_mean_size": null}, "ωB97M-V in C-PCM against ωB97M-V": {"on_each_member's_sign": {"agree": 0, "disagree": 0, "too_close_to_tell": 2}, "on_each_pair's_order": {"agree": 0, "disagree": 0, "too_close_to_tell": 1}, "mean_difference": -4.35, "mean_absolute_difference_as_percent_of_the_mean_size": null, "mean_absolute_difference_in_changes_between_members_as_percent_of_their_mean_size": null}}}]}